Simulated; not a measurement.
{"formula": "Zr12Al3Sb", "space_group": "Pmmm", "property": "relaxed structure and formation energy", "method": {"name": "r²SCAN", "program": "dft", "known_error": "On alloys and other crystals with few anions or none in our tests, it missed measured formation enthalpies by 0.05 eV per atom and volumes by 1.5% on average. Its competing phases and elements may have used any of our builds. Put on one zero, their energies agreed within 0.13 meV per atom in nine of ten, but about one magnetic run in fifty ended in another state."}, "notes": ["A learned potential took the relaxation's first steps, and DFT finished it. No distortion of lower symmetry was looked for, except any that an order of spins or orbitals brings, so the crystal may be unstable against one.", "The values with spin–orbit coupling rest on a further run, with no atom moved and the spins started along c. All the others leave it out.", "The hull is built from a list of measured and predicted phases of these elements, in the same method. Most of those were relaxed by a learned potential and then loosely by DFT, which in a few left the potential's cell as it was.", "In our tests the cohesive energies of 22 transition metals missed by 0.4 eV per atom on average, and a compound carries its elements' errors in proportion.", "The states at the Fermi level are averaged over about 0.1 eV.", "A label such as Zr1 counts that element's sites, in the structure's order.", "The formation energy is relative to ω-Zr (lower in r²SCAN than its usual form), fcc Al and rhombohedral Sb.", "Our list of phases has no other structure of this formula, so none was compared."], "caution": "Some of these results are doubtful; see the notes after them.", "structure": {"cell": {"a": 5.562, "b": 5.557, "c": 11.141}, "sites": [["Zr", "2m", 0, 0.2502, 0], ["Zr", "2n", 0, 0.2445, 0.5], ["Zr", "2s", 0.5, 0, 0.1238], ["Zr", "2s", 0.5, 0, 0.371], ["Zr", "4x", 0.2478, 0.5, 0.2472], ["Al", "1f", 0.5, 0.5, 0], ["Al", "2q", 0, 0, 0.2523], ["Sb", "1h", 0.5, 0.5, 0.5]], "relaxed_in": "r²SCAN", "before_relaxation": {"source": "a guess, made by putting other elements into a known structure and scaling its cell", "space_group": "Pmmm", "cell": {"a": 5.534, "b": 5.535, "c": 11.065}, "sites": [["Zr", "2m", 0, 0.2493, 0], ["Zr", "2n", 0, 0.2501, 0.5], ["Zr", "2s", 0.5, 0, 0.1227], ["Zr", "2s", 0.5, 0, 0.373], ["Zr", "4x", 0.2501, 0.5, 0.253], ["Al", "1f", 0.5, 0.5, 0], ["Al", "2q", 0, 0, 0.2498], ["Sb", "1h", 0.5, 0.5, 0.5]]}}, "values": {"formation_energy_eV_per_atom": -0.312, "energy_above_hull_meV_per_atom": 70, "cohesive_energy_eV_per_atom": 5.41, "band_gap_eV": 0.0, "states_at_fermi_level_per_eV_per_atom": 0.95, "unenhanced_sommerfeld_coefficient_mJ_per_K2_per_mol_of_atoms": 2.24, "density_g_per_cm3": 6.26, "volume_Å3_per_atom": 21.52, "magnetic_order": "ferromagnetic", "kind_of_order_is_decided_in_this_method": false, "net_moment_μB_per_formula_unit": 2.47, "formation_energy_with_spin_orbit_eV_per_atom": -0.312, "band_gap_with_spin_orbit_eV": 0.0, "states_at_fermi_level_with_spin_orbit_per_eV_per_atom": 0.96, "dimensions_of_bonding": 3, "is_polar": false, "nearest_neighbours_Å": {"Zr–Zr": 2.72, "Zr–Al": 3.08, "Zr–Sb": 3.12}, "neighbours": {"Zr1 and Zr3": "10 Zr (2 at 2.75 to 2.78 and 8 at 3.38 to 3.40 Å) and 4 Al at 3.10 to 3.14 Å", "Zr2 and Zr4": "10 Zr (2 at 2.72 to 2.87 and 8 at 3.40 to 3.44 Å), 2 Al at 3.08 Å and 2 Sb at 3.12 to 3.13 Å", "Zr5": "10 Zr (2 at 2.76 to 2.80 and 8 at 3.38 to 3.44 Å), 3 Al (1 at 3.09 and 2 at 3.10 Å) and 1 Sb at 3.15 Å", "Al1 and Al2": "12 Zr at 3.08 to 3.14 Å [icosahedron]", "Sb": "12 Zr (4 at 3.12, 4 at 3.13 and 4 at 3.15 Å) [icosahedron]"}, "lowest_mixture_of_other_formulas": [{"formula": "Zr3Al", "space_group": "Pm-3m", "share_of_atoms": 0.625, "formation_energy_eV_per_atom": -0.309, "structure_is_from": "the Materials Project"}, {"formula": "Zr5AlSb2", "space_group": "I4/mcm", "share_of_atoms": 0.25, "formation_energy_eV_per_atom": -0.755, "structure_is_from": "our own calculations"}, {"formula": "Zr", "share_of_atoms": 0.125}], "energy_above_that_mixture_meV_per_atom": 70}, "notes_on_the_results": {"notes": ["The magnetic order is undecided, since the lowest states are too close to rank with confidence. DFT often gives a metal weak moments that the real one lacks, so this one's may not be real."]}, "run_times": {"relaxation_and_ground_state": ["The learned potential PET-MAD, first guess at the structure, which DFT may not use (16 atoms): 12 s on 4 vCPUs (AMD EPYC).", "r²SCAN single point, 2 runs (16 atoms): 14 s (100 k-points, light settings) and 28 s (24 k-points, spin-polarised) on 4 vCPUs.", "r²SCAN single point, 11 runs (16 atoms): from 7 s to 35 s (both of those: 100 k-points, spin-polarised, light settings) on 16 vCPUs, summing to 2.8 min.", "r²SCAN relaxation, 2 runs (16 atoms): 17 s (294 k-points, 4 steps) and 29 s (144 k-points, spin-polarised, 5 steps) on 16 vCPUs (AMD EPYC).", "r²SCAN single point with band energies (16 atoms, 294 k-points, bands at 137 k-points, spin-polarised): 31 s on 16 vCPUs (AMD EPYC).", "r²SCAN single point with density of states (16 atoms, 64 k-points, 512-point k-mesh for the density of states, spin-polarised): 28 s on 16 vCPUs (AMD EPYC).", "r²SCAN+SOC single point with density of states (16 atoms, 64 k-points, 512-point k-mesh for the density of states): 85 s on 16 vCPUs (AMD EPYC).", "Together these used 99 vCPU-minutes."]}}